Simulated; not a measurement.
{"formula": "BiNbO4", "space_group": "P-1", "property": "point defect", "of": {"defect": "Nb on Bi's site", "site": ["Bi", "2i", 0.2169, 0.1667, 0.1264]}, "method": {"name": "HSE06 supercell at one k-point, with the atoms held where r²SCAN left them after a search in PBEsol, and corrected for its size", "program": "VASP 6.6.1, with our DFT code for the band gap and the permittivities, and pydefect 0.10.1 for the correction", "known_error": "This sort of defect wasn't checked systematically, but donors' levels deeper than 0.1 eV were 0.3 eV from measured ones on average, and anion vacancies' 0.5 eV."}, "notes": ["Each charge's spin was chosen at a k-point that splits degenerate levels, and in PBEsol unless another came close there, so a higher one may be the true one. Only the nearest neighbours are listed, so longer bonds may be left out.", "The remaining notes are on the crystal's structure and ground state.", "A real form can lie above another if it is made at high pressure or temperature. DFT can also misrank two forms, as r²SCAN puts rutile above anatase, and hcp Co above bcc.", "With spin–orbit coupling a gap in r²SCAN is usually too narrow, so it needn't be nearer the real one than the gap without."], "caution": "Some of these results are doubtful; see the notes after them.", "structure": {"cell": {"a": 5.543, "b": 7.651, "c": 7.973, "alpha": 77.79, "beta": 89.74, "gamma": 92.86}, "sites": [["Bi", "2i", 0.2169, 0.1667, 0.1264], ["Bi", "2i", 0.2651, 0.1219, 0.6282], ["Nb", "2i", 0.255, 0.6747, 0.1779], ["Nb", "2i", 0.2768, 0.6554, 0.6783], ["O", "2i", 0.0386, 0.8442, 0.6472], ["O", "2i", 0.0626, 0.4534, 0.7177], ["O", "2i", 0.0586, 0.894, 0.1765], ["O", "2i", 0.2011, 0.6704, 0.9515], ["O", "2i", 0.3434, 0.6808, 0.4472], ["O", "2i", 0.4209, 0.448, 0.2286], ["O", "2i", 0.4599, 0.1701, 0.8612], ["O", "2i", 0.4943, 0.104, 0.3219]], "relaxed_in": "r²SCAN", "starting_structure": "a measured one from the Crystallography Open Database"}, "values": {"host_band_gap_eV": 3.84, "stable_charges": null, "transition_levels": [{"charges": "+2/+1", "above_valence_band_eV": 3.0, "below_conduction_band_eV": 0.85}, {"charges": "+1/0", "above_valence_band_eV": 3.23, "below_conduction_band_eV": 0.61}]}, "ground_state": {"method": "r²SCAN", "program": "our DFT code", "energy_above_hull_meV_per_atom": 8, "magnetic_order": "none"}, "notes_on_the_results": {"notes": ["Charges from +2 to −2 were calculated, in a supercell of 72 atoms whose images lie 9.7 Å apart. There, at one mean-value k-point, away from Γ, VASP relaxed 22 defect structures with PBEsol, and then, with r²SCAN, the best at each charge that the defect held. A relaxation stops, often at its first step in the second functional, once it is predicted to gain under 4 meV more in the first or 8 meV in the second, and that gain is counted. One that runs out of steps may have up to 50 meV left. The size correction (after Kumagai and Oba) uses a static permittivity of 23 to 68 by axis. Of two sites it is on the one that is lowest at a charge of +2, by 0.66 eV in PBEsol. Its other charges were started only there, and on another site its levels may differ.", "VASP then ran HSE06 on six of the defect's structures and on the perfect cell, with the atoms held. Those are the states that were stable in r²SCAN or might become so, with any other spin that lay lowest in PBEsol but that neither of the two could hold, and the hybrid hasn't tested any other charge. The valence-band top is the perfect cell's highest level, moved by r²SCAN's step from its k-point to the true top, and the gap of 3.8 eV is HSE06's by our DFT code. These values leave out spin–orbit coupling, which narrows the ground state's gap by 0.11 eV.", "A carrier is widely spread in the hybrid. In so small a cell its exchange with itself and the size correction then make its level too deep, so that isn't settled.", "A charge of −2 isn't counted, since its last carriers are probably the band's own, which only so small a cell holds near the defect.", "As the Fermi level rises through the gap, the defect's charge seems to go from +2 to +1, then 0, then −2. (+2/+1) lies 3.00 eV above the valence-band top and 0.85 eV below the conduction-band bottom. (+1/0) lies 3.23 eV above the valence-band top and 0.61 eV below the conduction-band bottom. (0/−2) isn't settled, and came out 3.75 eV above the valence-band top and 0.09 eV below the conduction-band bottom. It takes more than one electron at once, but there the charge −1 lies 0.01 eV higher, so near that a negative U isn't shown.", "Counting from the valence-band top, the study from r²SCAN's energies, in the same gap, has (+2/+1) at 3.08 eV; (+1/0) at 3.11 eV; (0/−1) at 3.69 eV.", "At a charge of +2, it has 5 O at 1.89 to 2.16 Å, where Bi had 4 O at 2.18 to 2.50 Å, and 2 O atoms have moved 0.6 to 0.7 Å towards the defect's site. At a charge of +1, with one unpaired electron and 77% of the atoms' spin on one Nb, it has 6 O at 1.97 to 2.30 Å, where Bi had 4 O at 2.18 to 2.50 Å. At a charge of 0, with two unpaired electrons and 72% of the atoms' spin on two Nb, it has 6 O at 1.89 to 2.28 Å, where Bi had 4 O at 2.18 to 2.50 Å, and one O atom has moved 0.8 Å towards the defect's site. At a charge of −2, it has 5 O at 1.89 to 2.31 Å, where Bi had 4 O at 2.18 to 2.50 Å (of which 1 O is now 3.07 Å away), and lies 0.9 Å off the site, and one O atom has moved 0.8 Å towards the defect's site.", "At a charge of −1, HSE06 leaves a force of 1.0 eV/Å, net of any in the perfect cell, on an atom of a localised state that misses being stable by 0.01 eV, so that state might gain up to some tenths of an eV by relaxing. At a charge of −2 a carrier has a wide orbital, which in so small a cell gains up to 0.13 eV too much by exchange with itself, so it may be bound that much less.", "Where Nb has a partly filled d or f shell, its levels are less sure, since its structures and spins come from semilocal functionals, and a hybrid too can misplace such a shell. That near the conduction-band bottom, and at so high a charge, (0/−2) may not lie in the gap at all, given the error of the correction for the cell's size.", "The charge +1 is stable by only 0.11 eV, which is within this method's error, so it may not be stable at all. In such a compound of Bi and Nb, HSE06's gap may be too wide as well as too narrow, and the levels' depths err with it.", "The remaining notes are on the crystal's structure and ground state.", "The crystal lies 8 meV per atom above another structure of this formula, a measured one (COD 1532718) in space group Pnna.", "Without spin–orbit coupling, a wide gap in r²SCAN of an oxide of Bi is typically within about 10% of the measured edge of absorption."]}, "run_times": {"this_property": ["Our DFT code, r²SCAN single point (24 atoms, 30 k-points): 16 s on 4 vCPUs (AMD EPYC).", "Our DFT code, HSE06 single point with band energies (24 atoms, 18 k-points, bands at 1 k-point): 85 s on 16 vCPUs (AMD EPYC).", "Our DFT code, r²SCAN single point with band energies (24 atoms, 64 k-points, bands at 4 k-points): 11 s on 16 vCPUs (AMD EPYC).", "Our DFT code, r²SCAN DFPT Γ-point phonons, permittivity and Born charges with their ground state (24 atoms, 30 k-points, further k-points of its own for the field's response): 92 s on 16 vCPUs (AMD EPYC).", "pydefect, finite-size charge corrections, 35 runs: 2 to 4 s each on 4 vCPUs, summing to 85 s.", "Its runs, timed or not, include those on the perfect crystal, and the semilocal search for the defect's structures."]}}